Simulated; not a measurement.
{"formula": "CaIn2F8", "space_group": "C2/m", "property": "orbital make-up of the electronic states", "method": {"name": "r²SCAN, with Löwdin's projections of the states", "program": "our DFT code", "known_error": "In our tests on 61 crystals, our DFT code and VASP agreed within 0.05 eV on a centre and 1 point on a share nine times in ten, but another choice of orbitals often changes a share by 10 to 60% of itself, and typically moves a centre by 0.1 eV, or by 0.3 for an early metal's d and 0.7 for a metal's p."}, "notes": ["Our DFT code projects the states on free atoms' orbitals, made orthogonal by Löwdin's method, and our own script averages over energy, so counts and shares are approximate.", "A shell's centre is the mean energy of the middle 80% of its filled states, over all its element's atoms, and its marks are the means around their 10% and 90% points. Its count includes its share of the bonds, so a formally empty shell has one too.", "What a shell has below the lowest energy that is counted, as in the 2s bands of N, O and F, is left out, so its count can be short.", "Energies are from the valence-band top, and states are counted down to −12 eV, or −17 for In 5s. A shell may have gaps between its marks, so its centre is a mean and needn't be a level. Weight in a distant band can pull a mark far out, and the centre too.", "The shares of the highest filled and the lowest empty state are means over any states that are degenerate with them. Those within 0.3 eV can differ, since a flatter band nearby can outweigh that state.", "The rest of the states lies in shells that aren't named, such as most elements' outer s, or in no orbital, as between the atoms. Most metals' empty p shells aren't projected on, so their neighbours' counts and shares take in part of that weight.", "The empty d shell of Ca is projected on for the shares, and not for the counts.", "The d shell of Ca is wide enough to take in part of the neighbours' states, so its weight in the filled states can be too high.", "These states are calculated without spin–orbit coupling, which would split In 5p.", "The remaining notes are on the crystal's structure and ground state.", "The gap of a halide in r²SCAN is typically 25 to 35% too narrow, by our tests."], "structure": {"cell": {"a": 9.916, "b": 7.458, "c": 4.3, "beta": 100.94}, "sites": [["Ca", "2a", 0, 0, 0], ["In", "4i", 0.3533, 0, 0.692], ["F", "4i", 0.1506, 0, 0.6878], ["F", "4i", 0.4147, 0, 0.2319], ["F", "8j", 0.1298, 0.2347, 0.2342]], "relaxed_in": "r²SCAN", "starting_structure": "a calculated one from the Alexandria database"}, "values": {"filled_shells": {"In 5s": {"electrons_per_atom": 0.4, "centre_eV": -4.34, "lower_mark_eV": -5.0, "upper_mark_eV": -2.9}, "In 5p": {"electrons_per_atom": 0.5, "centre_eV": -2.71, "lower_mark_eV": -4.0, "upper_mark_eV": -1.3}, "F 2p": {"electrons_per_atom": 5.7, "centre_eV": -1.55, "lower_mark_eV": -3.6, "upper_mark_eV": -0.4}}, "shares_within_0.3_eV_of_the_valence_band_top_percent": {"F 2p": 99, "the rest": 1}, "shares_within_0.3_eV_of_the_conduction_band_bottom_percent": {"In 5s": 53, "F 2p": 14, "In 5p": 3, "Ca 3d": 1, "the rest": 29}, "shares_of_the_highest_filled_state_percent": {"F 2p": 99, "the rest": 1}, "shares_of_the_lowest_empty_state_percent": {"In 5s": 53, "F 2p": 12, "In 5p": 1, "Ca 3d": 1, "the rest": 34}}, "ground_state": {"method": "r²SCAN", "program": "our DFT code", "energy_above_hull_meV_per_atom": 100, "magnetic_order": "none"}, "notes_on_the_results": {"notes": ["The remaining notes are on the crystal's structure and ground state.", "Another structure of this formula, one from Alexandria in space group C2/m too but with its atoms arranged differently, lies 67 meV per atom below the crystal."]}, "run_times": {"this_property": ["Our DFT code, r²SCAN single point with density of states, 2 runs (11 atoms, 150 k-points, 1,300-point k-mesh for the density of states): 14 to 33 s each on 16 vCPUs.", "Of these, the runs added for the analysis of the shells (methods run: r²SCAN) used 3.7 vCPU-minutes.", "Of these, the runs added for the analysis of the band edges (methods run: r²SCAN) used 8.8 vCPU-minutes.", "A calculation may also rest on runs that weren't added for it."]}}